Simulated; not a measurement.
{"formula": "YRhPO", "space_group": "P4/nmm", "property": "relaxed structure and formation energy", "method": {"name": "r²SCAN", "program": "dft", "known_error": "On compounds other than oxides and halides in our tests, it missed measured formation enthalpies by 0.06 eV per atom and volumes by 1.6% on average. Its competing phases and elements may have used any of our builds. Put on one zero, their energies agreed within 0.13 meV per atom in nine of ten, but about one magnetic run in fifty ended in another state."}, "notes": ["A learned potential took the relaxation's first steps, and DFT finished it. No distortion of lower symmetry was looked for, except any that an order of spins or orbitals brings, so the crystal may be unstable against one.", "The hull is built from a list of measured and predicted phases of these elements, in the same method. Most of those were relaxed by a learned potential and then loosely by DFT, which in a few left the potential's cell as it was.", "In our tests the cohesive energies of 22 transition metals missed by 0.4 eV per atom on average, and a compound carries its elements' errors in proportion.", "The states at the Fermi level are averaged over about 0.1 eV.", "Our list of phases has no other structure of this formula, so none was compared."], "caution": "Some of these results are doubtful; see the notes after them.", "structure": {"origin_choice": 2, "cell": {"a": 3.942, "c": 8.018}, "sites": [["Y", "2c", 0.25, 0.25, 0.3659], ["Rh", "2a", 0.75, 0.25, 0], ["P", "2c", 0.25, 0.25, 0.8437], ["O", "2b", 0.75, 0.25, 0.5]], "relaxed_in": "r²SCAN", "before_relaxation": {"source": "a calculated one from the Alexandria database", "space_group": "P4/nmm", "origin_choice": 2, "cell": {"a": 3.968, "c": 8.046}, "sites": [["Y", "2c", 0.25, 0.25, 0.3646], ["Rh", "2a", 0.75, 0.25, 0], ["P", "2c", 0.25, 0.25, 0.8403], ["O", "2b", 0.75, 0.25, 0.5]]}}, "values": {"formation_energy_eV_per_atom": -2.248, "energy_above_hull_meV_per_atom": 20, "cohesive_energy_eV_per_atom": 6.19, "band_gap_eV": 0.0, "states_at_fermi_level_per_eV_per_atom": 0.39, "unenhanced_sommerfeld_coefficient_mJ_per_K2_per_mol_of_atoms": 0.91, "density_g_per_cm3": 6.36, "volume_Å3_per_atom": 15.58, "magnetic_order": "antiferromagnetic", "kind_of_order_is_decided_in_this_method": false, "net_moment_μB_per_formula_unit": 0.0, "dimensions_of_bonding": 3, "is_polar": false, "nearest_neighbours_Å": {"Y–O": 2.25, "Rh–P": 2.34}, "neighbours": {"Y": "4 O at 2.25 Å and 4 P at 3.26 Å [1 more P at 3.83 Å]", "Rh": "4 P at 2.34 Å and 4 Rh at 2.79 Å [RhP₄ tetrahedron, angles 107 to 115°]", "P": "4 Rh at 2.34 Å and 4 Y at 3.26 Å", "O": "4 Y at 2.25 Å"}, "shortest_distances_of_other_pairs_Å": {"Y–Y": 3.52, "Y–Rh": 3.53}, "lowest_mixture_of_other_formulas": [{"formula": "Y2O3", "space_group": "Ia-3", "share_of_atoms": 0.417, "formation_energy_eV_per_atom": -3.871, "structure_is_from": "the Materials Project"}, {"formula": "Rh2P", "space_group": "Fm-3m", "share_of_atoms": 0.333, "formation_energy_eV_per_atom": -0.844, "structure_is_from": "the Materials Project"}, {"formula": "YP", "space_group": "Fm-3m", "share_of_atoms": 0.167, "formation_energy_eV_per_atom": -1.872, "structure_is_from": "the Materials Project"}, {"formula": "RhP2", "space_group": "P2_1/c", "share_of_atoms": 0.083, "formation_energy_eV_per_atom": -0.741, "structure_is_from": "the Materials Project"}], "energy_above_that_mixture_meV_per_atom": 20}, "notes_on_the_results": {"notes": ["Through its 4 P and 4 O, Y shares faces with 4 Y, edges with 4 Y and 4 Rh, and corners with 4 Y and 8 Rh. Through its 4 P, Rh shares edges with 4 Y and 4 Rh, and corners with 8 Y and 4 Rh (Rh–P–Rh 115°).", "The formation energy is relative to hcp Y (ferromagnetic in r²SCAN, unlike the real metal; the moments lower that metal by about 40 meV per Y atom), fcc Rh, black P (measured enthalpies usually start from red P or else from white P, which lies higher) and O₂ molecules.", "The magnetic order is undecided, since the lowest states are too close to rank with confidence. DFT often gives a metal weak moments that the real one lacks, so this one's may not be real."]}, "run_times": {"relaxation_and_ground_state": ["The learned potential PET-MAD, first guess at the structure, which DFT may not use (8 atoms): 14 s on 4 vCPUs (AMD EPYC).", "r²SCAN single point, 10 runs (8 atoms): from 7 s (294 k-points, light settings) to 43 s (784 k-points, spin-polarised) on 4 vCPUs, summing to 3.0 min.", "r²SCAN single point, 7 runs (16 atoms, spin-polarised): from 9 s (196 k-points, light settings) to 19 s (192 k-points, light settings) on 16 vCPUs, summing to 95 s.", "r²SCAN relaxation (8 atoms, 294 k-points, spin-polarised, 7 steps): 13 s on 16 vCPUs (AMD EPYC).", "r²SCAN relaxation (8 atoms, 294 k-points, 6 steps): 17 s on 4 vCPUs (Intel Xeon).", "r²SCAN single point with band energies (16 atoms, 392 k-points, bands at 111 k-points, spin-polarised): 22 s on 16 vCPUs (AMD EPYC).", "Together these used 49 vCPU-minutes."]}}